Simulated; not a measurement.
{"formula": "LuNb6Cl18", "space_group": "R-3", "property": "a calculation that gave no result", "of": {"calculation": "a fit to the energies of spin orders", "settings": {"transition": "Curie"}}, "method": {"name": "a fit to the energies of spin orders, for the crystal as relaxed in r²SCAN+rVV10", "program": "The DFT code for the ground state"}, "notes": ["The remaining notes are on the crystal's structure and ground state.", "r²SCAN+rVV10 can choose the wrong magnetic order, or give one to a crystal that really has none."], "caution": "The crystal's structure or ground state is in some doubt; see the notes after the results.", "structure": {"cell": {"a": 9.215, "c": 25.175}, "sites": [["Lu", "3a", 0, 0, 0], ["Nb", "18f", 0.0421, 0.202, 0.5479], ["Cl", "18f", 0.0338, 0.2452, 0.9411], ["Cl", "18f", 0.0484, 0.2341, 0.3892], ["Cl", "18f", 0.0533, 0.2462, 0.1674]], "relaxed_in": "r²SCAN+rVV10", "starting_structure": "a calculated one from the Materials Project"}, "ground_state": {"method": "r²SCAN+rVV10", "program": "dft", "energy_above_hull_meV_per_atom": 0, "magnetic_order": "ferromagnetic", "kind_of_order_is_decided_in_this_method": false}, "notes_on_the_results": {"notes": ["The calculation in r²SCAN+rVV10 gave no ordering temperature. The couplings were to be fitted to the energies of collinear orders. 13 runs were made, in cells of up to 50 atoms, of which 9 are left out, for moments that changed their sizes or directions. The k-meshes have 18 to 50 points. That leaves too few to fix the couplings, so there are no values. Spins that turn over or change size with their order don't follow a Heisenberg model.", "The remaining notes are on the crystal's structure and ground state.", "In r²SCAN+rVV10, a gap as narrow as this crystal's is often half the real one, or less."]}, "run_times": {"this_calculation": ["r²SCAN+rVV10 single point, 16 runs (spin-polarised): from 13 s to 68 s (both of those: 25 atoms, 50 k-points) on 16 vCPUs (AMD EPYC), summing to 8.0 min."]}}